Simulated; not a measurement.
{"formula": "ZnCO3", "space_group": "R-3c", "property": "spin–orbit splittings at the band edges", "method": {"name": "r²SCAN with spin–orbit coupling", "program": "dft", "known_error": "In our tests on 11 semiconductors with no atom heavier than tellurium, r²SCAN's split-off energies were typically 5% under the measured ones (in Carrier and Wei, arXiv:cond-mat/0403409), while its gaps are usually too narrow, and its spin splittings have had only one test against measurement (Sakano et al., arXiv:1205.3005)."}, "notes": ["The bands, and so the gap, were made self-consistent with spin–orbit coupling, with no atom moved.", "The crystal has an inversion, which with time reversal keeps every level twofold, so no band's spins are split.", "Coordinates of k are in the reciprocal axes of the conventional cell.", "The remaining notes are on the crystal's structure and ground state.", "The gap in r²SCAN is typically 20 to 30% too narrow, by our tests."], "structure": {"cell": {"a": 4.651, "c": 14.962}, "sites": [["Zn", "6b", 0, 0, 0], ["C", "6a", 0, 0, 0.25], ["O", "18e", 0.2763, 0, 0.25]], "relaxed_in": "r²SCAN", "starting_structure": "a measured one from the Crystallography Open Database"}, "values": {"r²SCAN_gap_without_the_coupling_eV": 4.41, "r²SCAN_gap_with_the_coupling_eV": 4.41, "valence_top_at": "zone-boundary point k = (0, 0.5, 1)", "conduction_bottom_at": "near k = (0, 0, 0.97)", "valence_spin_splitting_meV": 0, "valence_spin_splitting_coefficient_α_eV_Å": 0, "conduction_spin_splitting_meV": 0, "conduction_spin_splitting_coefficient_α_eV_Å": 0}, "ground_state": {"method": "r²SCAN", "program": "dft", "energy_above_hull_meV_per_atom": 0, "magnetic_order": "none"}, "notes_on_the_results": {"notes": ["Without the coupling, neither edge is a threefold level that lies clear of the other bands, so no split-off energy is given."]}, "run_times": {"this_property": ["r²SCAN+SOC single point with band energies (10 atoms, 100 k-points, with a search for the band edges): 18 s on 16 vCPUs (AMD EPYC)."]}}